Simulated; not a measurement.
{"formula": "K3SbO4", "space_group": "P2/c", "property": "refractive index and optical absorption", "method": {"name": "r²SCAN by independent particles, moved to HSE06's gap, without excitons, local fields, phonons or spin–orbit coupling", "program": "dft", "known_error": "In our tests on 54 crystals with direct gaps over 1.2 eV, it missed the refractive index measured below the gap by 3% on average, while Abbe numbers were about a quarter too high, and absorption near the edge was often only half the measured."}, "notes": ["If p, d or f levels of Sb form a band edge, spin–orbit coupling mixes them, which can brighten a weak or forbidden transition, though not one that parity forbids, and can shrink the spread between polarisations.", "The onsets share the error of HSE06's gap. In our tests on 31 oxides and halides of Zn, Cd, Ga, In, Ge, Sn or Sb, HSE06's gap was nearly always narrower than the measured one, by 0.55 eV on average.", "The remaining notes are on the crystal's structure and ground state.", "A real form can lie above another if it is made at high pressure or temperature. DFT can also misrank two forms, as r²SCAN puts rutile above anatase, and hcp Co above bcc.", "The gap in r²SCAN is typically 20 to 30% too narrow, by our tests."], "caution": "The crystal's structure or ground state is in some doubt; see the notes after the results.", "values": {"refractive_index_at_long_wavelengths": 1.73, "electronic_permittivity": 3.01, "refractive_index_at_589_nm": 1.76, "refractive_index_at_589_nm_by_polarisation": {"along a": 1.75, "along b": 1.76, "perpendicular to the ab plane": 1.78}, "birefringence_at_long_wavelengths": 0.031, "birefringence_at_589_nm": 0.036, "abbe_number": 34, "onset_of_direct_absorption_at_1_per_μm_eV": 4.12, "onset_above_band_gap_eV": 0.4, "onset_of_direct_absorption_at_10_per_μm_eV": 4.93, "direct_absorption_at_589_nm_per_μm": 0, "efficiency_of_an_ideal_solar_cell_0.5_μm_thick_by_direct_absorption_percent": 0.0}, "structure": {"cell": {"a": 6.543, "b": 7.357, "c": 5.671, "beta": 108.36}, "sites": [["K", "2e", 0, 0.1058, 0.25], ["K", "2e", 0, 0.6173, 0.25], ["K", "2f", 0.5, 0.3904, 0.25], ["Sb", "2f", 0.5, 0.8863, 0.25], ["O", "4g", 0.2914, 0.2958, 0.5705], ["O", "4g", 0.3322, 0.0877, 0.0071]], "relaxed_in": "r²SCAN", "starting_structure": "a calculated one from the Materials Project"}, "ground_state": {"method": "r²SCAN", "program": "dft", "energy_above_hull_meV_per_atom": 37, "magnetic_order": "none"}, "notes_on_the_results": {"notes": ["Every transition is moved up by 1.03 eV, which makes the least direct gap 3.86 eV, as in HSE06. The band gap in HSE06 is 3.72 eV, and without phonons nothing is absorbed between the two.", "The transition across r²SCAN's least direct gap, at Γ, is weak: its Kane energy 2|p|²/m is 0.38 eV, as a mean over polarisations. That is summed over the 2 transitions within about 0.03 eV of the lowest. The first transition at that point whose mean Kane energy is 1 eV or more lies 0.46 eV higher.", "Some polarisation reaches 1 per μm at 3.91 eV, and at 4.30 eV all of them do, a spread of 0.39 eV. The first polarisation lies at 39° from c and the last along b, 90° apart.", "Up to 11 eV, the mean ε₂, smoothed, has peaks of 1.3 at 5.6 eV and 4.2 at 9.9 eV.", "The remaining notes are on the crystal's structure and ground state.", "The crystal lies 37 meV per atom above another structure of this formula, one built by analogy with a form of K₃BiO₄, in space group P-1."]}, "run_times": {"this_property": ["HSE06 single point with band energies (16 atoms, 40 k-points, bands at 5 k-points): 39 s on 16 vCPUs (AMD EPYC).", "r²SCAN single point with independent-particle optics, 2 runs (16 atoms, 72 k-points): 19 s (1 k-point for the optics, 27 empty bands) and 4.8 min (54 empty bands) on 4 vCPUs (AMD EPYC).", "Together these used 31 vCPU-minutes."]}}